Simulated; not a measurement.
{"formula": "C2H5KN3O3PS2", "space_group": "P-1", "property": "Seebeck coefficient against doping and temperature", "of": {"carriers": "holes"}, "method": {"name": "Boltzmann equation at a constant relaxation time, on r²SCAN's bands with spin–orbit coupling and without rVV10", "program": "The DFT code and BoltzTraP2 26.3.1", "known_error": "In our only tests with gaps over 1 eV in r²SCAN, on three oxides and TiCoSb, whose gaps reach 2.2 eV, it fell short of all 14 measured coefficients, typically by a third. Our checks add no k-points between the lines that a note describes, so a value can occasionally be off by several times what they show, above all where many bands cross near an edge, as in a supercell."}, "notes": ["Each mass is that of one parabolic band with as many holes and the same conductivity or Seebeck coefficient.", "The values without an axis are for grains of all orientations side by side. In so low a symmetry the axes are the conductivity's principal ones, which are found anew at each doping and temperature.", "While one sign of carrier conducts, the coefficient depends on how the relaxation time changes with energy, and not on its length. The second set of values has scattering in proportion to the density of states, which in doped crystals missed measurements by more, nearly always falling short, and sometimes had the wrong sign.", "The highest power factor is sought among the dopings of 10¹⁷ to 10²¹ per cm³ that give the coefficient the carriers' own sign, and leave the Fermi level within 0.5 eV of the gap.", "Doping only moves the Fermi level in the static crystal's bands, which is crude at 10²¹ per cm³. Phonon drag and polarons are left out, and whether the crystal can be so doped or so heated isn't calculated.", "The remaining notes are on the crystal's structure and ground state.", "The gap in r²SCAN+rVV10 is typically 20 to 30% too narrow, by our tests."], "caution": "Some of these results are doubtful; see the notes after them.", "values": {"net_doping_per_cm3": [1e+18, 1e+19, 1e+20, 1e+21], "seebeck_coefficient_microvolt_per_K": {"300 K": [710, 512, 313, 112], "600 K": [748, 550, 351, 147], "900 K": [769, 570, 372, 168]}, "seebeck_coefficient_with_scattering_by_density_of_states_microvolt_per_K": {"300 K": [690, 492, 295, 105], "600 K": [742, 543, 345, 143], "900 K": [766, 568, 369, 167]}, "seebeck_coefficient_by_axis_microvolt_per_K": {"best conducting": {"300 K": [715, 516, 318, 113], "600 K": [744, 546, 346, 140], "900 K": [762, 564, 365, 160]}, "second": {"300 K": [704, 506, 308, 115], "600 K": [759, 560, 362, 162], "900 K": [779, 581, 382, 179]}, "third": {"300 K": [683, 484, 284, 75], "600 K": [749, 551, 353, 162], "900 K": [792, 594, 396, 202]}}, "conductivity_over_relaxation_time_1e18_per_ohm_m_s": {"300 K": [0.0025, 0.025, 0.25, 2.0], "600 K": [0.0015, 0.015, 0.15, 1.2], "900 K": [0.001, 0.01, 0.1, 0.87]}, "conductivity_over_relaxation_time_by_axis_1e18_per_ohm_m_s": {"best conducting": {"300 K": [0.0051, 0.051, 0.5, 4.2], "600 K": [0.003, 0.03, 0.3, 2.5], "900 K": [0.002, 0.02, 0.2, 1.7]}, "second": {"300 K": [0.0019, 0.019, 0.18, 1.4], "600 K": [0.0012, 0.012, 0.11, 0.99], "900 K": [0.00083, 0.0083, 0.082, 0.73]}, "third": {"300 K": [0.00054, 0.0054, 0.052, 0.33], "600 K": [0.00028, 0.0028, 0.027, 0.22], "900 K": [0.0002, 0.002, 0.02, 0.18]}}, "fermi_level_below_the_valence_band_top_eV": {"300 K": [-0.17, -0.11, -0.05, 0.03], "600 K": [-0.38, -0.26, -0.14, -0.01], "900 K": [-0.61, -0.43, -0.25, -0.06]}, "conductivity_mass_in_electron_masses": {"300 K": [11, 11, 11, 14], "600 K": [19, 19, 19, 23], "900 K": [28, 28, 28, 32]}, "seebeck_mass_in_electron_masses": {"300 K": [5.3, 5.3, 5.2, 4.1], "600 K": [3.6, 3.6, 3.5, 3.0], "900 K": [2.8, 2.8, 2.8, 2.4]}, "highest_power_factor_over_relaxation_time_1e10_W_per_m_K2_s": {"300 K": 3.4, "600 K": 3.0, "900 K": 2.6}, "doping_at_that_power_factor_per_cm3": {"300 K": 4e+20, "600 K": 6e+20, "900 K": 7e+20}, "seebeck_coefficient_at_that_power_factor_microvolt_per_K": {"300 K": 193, "600 K": 199, "900 K": 203}, "gap_of_these_bands_eV": 3.87}, "structure": {"cell": {"a": 6.591, "b": 6.744, "c": 10.273, "alpha": 89.79, "beta": 75.93, "gamma": 81.79}, "sites": [["K", "2i", 0.1599, 0.3774, 0.2155], ["C", "2i", 0.2089, 0.9686, 0.6238], ["C", "2i", 0.3056, 0.2896, 0.53], ["P", "2i", 0.4112, 0.1792, 0.761], ["O", "2i", 0.114, 0.8267, 0.6131], ["O", "2i", 0.2965, 0.4063, 0.4378], ["O", "2i", 0.4178, 0.6853, 0.8929], ["N", "2i", 0.1831, 0.1377, 0.5499], ["N", "2i", 0.3446, 0.9666, 0.7042], ["N", "2i", 0.4332, 0.3008, 0.614], ["H", "2i", 0.078, 0.1402, 0.4902], ["H", "2i", 0.3385, 0.5715, 0.9058], ["H", "2i", 0.3536, 0.8457, 0.7658], ["H", "2i", 0.3883, 0.7512, 0.9817], ["H", "2i", 0.4664, 0.5924, 0.4065], ["S", "2i", 0.1665, 0.3106, 0.9014], ["S", "2i", 0.3103, 0.8688, 0.1988]], "relaxed_in": "r²SCAN+rVV10", "starting_structure": "a calculated one from the Materials Project"}, "ground_state": {"method": "r²SCAN+rVV10", "program": "dft", "energy_above_hull_meV_per_atom": 96, "magnetic_order": "none"}, "notes_on_the_results": {"notes": ["The holes are so heavy that they may hop rather than move in bands, which the calculation assumes.", "The bands have a gap of 3.87 eV, against a gap of 3.87 eV without spin–orbit coupling.", "Within 0.3 eV of their top, the valence bands have maxima at the zone-boundary point k = (0, 0, 0.5) (one valley), at Γ (one valley, 0.14 eV lower) and at the zone-boundary point k = (0.5, 0.5, 0) (one valley, 0.28 eV lower). Here k is in the reciprocal axes of the conventional cell. Valleys with a barrier of under 15 meV between them count as one. Where two bands cross, the interpolation can make the crossing look like a valley.", "The sums count the calculated bands' states within 1.2 eV of the band edges, with BoltzTraP2's limit on the Fermi function's argument (fd._FD_XMAX) set to 60. For the second set, our script finds the mean squared velocity at each energy in bins of 0.005 meV, on up to eight randomly shifted k-meshes.", "BoltzTraP2 interpolated the bands from 182 k-points that symmetry leaves distinct, and misses further points near the edges by about 1 meV. The crystal's lattice planes lie up to 10.0 Å apart, so each k-point near a band edge was put on a line of 12 across the zone, at right angles to those planes. As a check, the sums were repeated with lines of half as many, and with a Fourier series that is smoother from one line to the next, each time with other random shifts. That changes the given tables of Seebeck coefficients and conductivities by 2% or less, with a coefficient's size taken as at least 86 μV/K and at most 500."]}, "run_times": {"this_property": ["r²SCAN single point, 2 runs (34 atoms): 11 s (24 k-points) and 17 s (90 k-points) on 16 vCPUs (AMD EPYC).", "r²SCAN single point with band energies, 2 runs (34 atoms, 24 k-points): 11 s (bands at 44 k-points) and 28 s (bands at 109 k-points) on 16 vCPUs (AMD EPYC).", "r²SCAN+SOC single point with band energies, 2 runs (34 atoms, 24 k-points): 30 s (bands at 40 k-points) and 81 s (bands at 46 k-points) on 16 vCPUs.", "r²SCAN+SOC single point with band energies (34 atoms, 24 k-points, bands at 142 k-points): 2.5 min on 16 vCPUs (Intel Xeon).", "BoltzTraP2, band interpolation and Boltzmann transport, 3 runs (34 atoms, 12 bands): from 11 s to 17 s (both of those: 182 irreducible k-points) on 4 vCPUs (AMD EPYC), summing to 40 s.", "BoltzTraP2, band interpolation and search for valleys (34 atoms, 12 bands, 46 irreducible k-points): 3 s on 4 vCPUs (AMD EPYC).", "Together these used 91 vCPU-minutes."]}}